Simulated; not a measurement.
{"formula": "La2NiPd3Sb4", "space_group": "P-4m2", "property": "optical response and colour of a metal", "method": {"name": "r²SCAN", "program": "dft", "known_error": "In our tests on 21 metals, its reflectance near 633 nm missed the measured one by 4 percentage points in the median, but by 19 to 28 in copper, TiN and AuAl₂, and in an earlier test by 38 in VN."}, "notes": ["The spectrum is that of independent particles, without local fields or spin–orbit coupling. The free electrons' damping isn't calculated, but taken as 0.1 eV. The transitions between bands are smeared by 0.1 eV, and their lifetimes, which would smooth peaks and dips, are left out.", "A reflectance is a flat surface's at normal incidence, and the colour is that of its mirror reflection in daylight. They and ε are means over polarisations. The film is free-standing and has that mean ε, and the sunlight is AM1.5G. The sphere is far smaller than the wavelength, and a value for a range is a mean over photon energy.", "r²SCAN misplaces the f levels of La, so the transitions from or to them are unreliable.", "The lowest plasmon is taken as the first energy at which ε₁ rises through zero with an ε₂ under 2, or under 5 if that zero is sharp. The strongest peak of energy loss can lie far higher. Over 8 eV ε₁ often grazes zero, so the plasmon can be many eV wide, and another zero could have counted. Its energy hasn't been tested against measurement."], "values": {"unscreened_plasma_energy_of_free_electrons_eV": 3.69, "least_unscreened_plasma_energy_over_polarisations_eV": 2.91, "polarisation_of_plasmon_and_onset": "across c", "lowest_plasmon_eV": 14.23, "interband_onset_eV": null, "reflectance_percent": {"450 nm": 45, "550 nm": 48, "633 nm": 50, "650 nm": 50}, "permittivity_at_633_nm": {"ε1": 1.2, "ε2": 16}, "interband_ε2": {"0.5 eV": 68, "0.75 eV": 43, "1 eV": 24, "1.25 eV": 17, "1.5 eV": 15, "2 eV": 16, "3 eV": 11, "5 eV": 8.9}, "colour_CIELAB": {"L*": 75, "a*": 0, "b*": 4, "C*": 4}, "sunlight_absorbed_by_an_opaque_piece_percent": 45, "daylight_through_a_10_nm_film_percent": 30, "width_of_hyperbolic_range_eV": 0.0, "absorption_of_a_small_sphere_in_water_um2_per_um3": {"400 to 700 nm": 18, "700 to 1350 nm": 7.5}, "mean_interband_ε2_from_800_to_2500_nm": 31}, "structure": {"cell": {"a": 4.625, "c": 10.489}, "sites": [["La", "2g", 0, 0.5, 0.2364], ["Ni", "1a", 0, 0, 0], ["Pd", "1b", 0.5, 0.5, 0], ["Pd", "2g", 0, 0.5, 0.6298], ["Sb", "1c", 0.5, 0.5, 0.5], ["Sb", "1d", 0, 0, 0.5], ["Sb", "2g", 0, 0.5, 0.8789]], "relaxed_in": "r²SCAN", "starting_structure": "a calculated one from the Alexandria database"}, "ground_state": {"method": "r²SCAN", "program": "dft", "energy_above_hull_meV_per_atom": 42, "magnetic_order": "none"}, "notes_on_the_results": {"notes": ["The free electrons' plasma energy is 3.69 eV (4.0 across c and 2.9 along c). The plasmon is given for light polarised across c, where the crystal conducts best. That polarisation's ε₁ first rises through zero at 3.00 eV, but with an ε₂ of 10 that is too damped to count as a plasmon. The lowest zero that is sharp, or has little loss, is the plasmon at 14.23 eV.", "For light polarised across c, the ε₂ of the transitions between bands is already over 1 at 0.3 eV, the lowest energy that is looked at, so no onset is given. A clear window, in which it stays under 1 just above the plasmon, is looked for only where the plasmon lies under 5 eV.", "At 633 nm, by axis, ε is −1.3 + 16i across c and 6.2 + 16i along c. Depending on the polarisation, it reflects 52% across c and 46% along c, a contrast of 6 points.", "The absorption of a small sphere of it in water has no strong, clear peak between 0.5 and 5 eV, but rises to 51 μm² per μm³ by 5 eV. The sphere's plasmon needs ε₁ near −3.5 and a small ε₂.", "From 1.29 eV to 2.99 eV, ε₁ is negative for one polarisation and positive for another, and that is the widest of several such stretches. But to count as hyperbolic it has to be larger in size than ε₂ in both, and no such range is 0.05 eV wide. Within that stretch it comes nearest at 1.41 eV, where ε is −4.5 + 16i across c and 3.2 + 11i along c."]}, "run_times": {"this_property": ["r²SCAN single point with independent-particle optics (10 atoms, 294 k-points, 147-point k-mesh for the optics, 186 bands, k·p interpolation between the k-points): 2.6 min on 4 vCPUs (AMD EPYC)."]}}